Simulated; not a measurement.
{"subject": "Segregation of Sn to the coherent interface of Cu(111) with two sheets of h-BN", "series": ["Guests at the coherent interface of Cu(111) with two sheets of h-BN, in which the guest changes", "Sn at the interfaces of Cu (fcc), in which the other material or the faces that meet changes"], "method": "Plane-wave PAW r²SCAN+rVV10, at a cutoff of 510 eV, with no spin–orbit coupling, zero-point energy or entropy. The periodic cell has 132 sites and one guest for every 0.66 nm² of the interface, 8.7 Å from its images. Its size is fixed, and its second interface, whose atoms are held, is 15.4 Å away across the Cu. The learned potential PET-MAD proposed forms at the interface from 17 starts. r²SCAN+rVV10 relaxed 3 of those forms, mostly the likeliest to be lowest. The perfect crystal, in a cell of 108 sites, was searched likewise. The starts had the guest both on sites and in holes, and an atom that it replaces goes to the perfect crystal. A guest beside a vacancy wasn't tried, and a large one may lie lower there. Nor was it tried on the sites of the BN or inside that, where it may lie lower. Relaxations ran to 0.015 eV/Å, looser than the program's default, on 6 k-points with a Gaussian smearing of 0.25 eV. Each energy is a single point on 37 k-points, at a smearing of 0.15 eV, with a search for lower electronic states, extrapolated to no smearing. In those the program solves a few k-points and interpolates to the rest, which isn't its default, and the search's trials take a coarser mesh. The other cells' meshes are about as dense. The other methods are such single points on r²SCAN+rVV10's lowest structures, scaled to their own volume of Cu: rev-vdW-DF2 (480 eV, lengths × 1.0138) and RPBE+D4 (480 eV, lengths × 0.998). Neighbours are an element's atoms up to 1.25 times as far as its nearest. A segregation energy is a form's energy less that of the guest's lowest form in the perfect crystal, so a negative one means that the interface binds it. Whether the guest would dissolve or precipitate isn't tested.", "known_errors": "In our tests on 6 cases at interfaces, twice the area moved the lowest segregation energy by 0.04 eV on average (8% of the mean size, and at most 0.11 eV), and the change in the work of separation by 0.07 eV on average (8% of the mean size, and at most 0.18 eV). Harder searches on other potentials found a form over 0.05 eV lower, in the bulk or at the interface, in none of 20 random cases, and on the faces in 4 of 20. None of those tests had a compound wire or SiO2. ", "lab_check": "Too few measurements could be compared to pass or fail our segregation energies at interfaces. Against the only one, a loosely measured enthalpy at Al's interface with Al₂O₃, r²SCAN bound the guest too weakly, by 57% of the measured size.", "clean_interface": {"method": "r²SCAN+rVV10", "surface_cells_of_wire_and_partner": [1, 1], "angle_between_their_shortest_lattice_vectors_deg": 0.0, "wire_strain_percent": 0, "partner_principal_strains_percent": [0.7, 0.7], "wire_thickness_A": 15.4, "partner_thickness_A": 6.4, "wire_atoms_in_a_full_layer": 12, "wire_atoms_added_at_the_interface": 0, "wires_outer_layers": [{"atoms": 12, "spacing_from_the_partners_first_layer_A": 3.12}], "pairs_across_the_interface": {"Cu-B": {"shortest_A": 3.44}, "Cu-N": {"shortest_A": 3.13}}, "work_of_separation_J_m2": 0.53, "work_of_parting_one_layer_within_the_wire_J_m2": 3.28, "found_by": "learned potentials' searches over translations and the number of the wire's atoms, with the lowest forms relaxed in r²SCAN+rVV10. The orientation and termination were chosen, and the interface was kept sharp."}, "in_the_perfect_crystal": [{"form": "in place of Cu", "r²SCAN+rVV10": {"site_without_the_guest": {"neighbours": "12 Cu at a mean 2.52 Å", "Voronoi_volume_A3": 11.3}, "guest_to_neighbours_A": {"Cu": [2.6, 2.6, 2.6, 2.6, 2.6, 2.6, 2.6, 2.6, 2.6, 2.6, 2.6, 2.6]}, "guest_Voronoi_volume_A3": 12.5, "largest_move_of_the_host_A": 0.09, "guest_Bader_charge_e": 0.37, "guest_Hirshfeld_moment_muB": 0.0}, "rev-vdW-DF2": {"guest_Hirshfeld_moment_muB": 0.0}, "RPBE+D4": {"guest_Hirshfeld_moment_muB": 0.0}}], "at_the_interface": [{"form": "in place of Cu, 1.6 Å from the plane (the roomiest site)", "such_places_per_nm2": 18.22, "r²SCAN+rVV10": {"site_without_the_guest": {"neighbours": "9 Cu at a mean 2.51 Å, 1 N at a mean 3.13 Å and 6 B at a mean 3.85 Å", "Voronoi_volume_A3": 13.8}, "guest_to_neighbours_A": {"Cu": [2.59, 2.6, 2.6, 2.6, 2.6, 2.6, 2.78, 2.79, 2.79], "N": [3.01], "B": [3.31, 3.31, 3.31, 4.12, 4.12, 4.12]}, "guest_Voronoi_volume_A3": 15.7, "largest_move_of_the_host_A": 0.18, "guest_Bader_charge_e": 0.27, "guest_Hirshfeld_moment_muB": 0.0, "segregation_energy_eV": -1.11}, "rev-vdW-DF2": {"guest_Hirshfeld_moment_muB": 0.0}, "RPBE+D4": {"guest_Hirshfeld_moment_muB": 0.0}}, {"form": "on a site of Cu, whose atom it has pushed into a hole, 1.6 Å from the plane", "such_places_per_nm2": 18.22, "r²SCAN+rVV10": {"site_without_the_guest": {"neighbours": "9 Cu at a mean 2.51 Å, 1 N at a mean 3.13 Å and 6 B at a mean 3.85 Å", "Voronoi_volume_A3": 13.8}, "guest_to_neighbours_A": {"Cu": [2.57, 2.59, 2.6, 2.62, 2.62, 2.62, 2.79, 2.8, 2.82], "N": [3.09], "B": [3.39, 3.4, 3.41, 4.17, 4.18]}, "guest_Voronoi_volume_A3": 16.4, "largest_move_of_the_host_but_for_the_pushed_atom_A": 0.33, "guest_Bader_charge_e": 0.24, "guest_Hirshfeld_moment_muB": 0.0, "segregation_energy_eV": 0.06}}, {"form": "in place of Cu, 3.6 Å from the plane (the tightest site)", "such_places_per_nm2": 18.22, "r²SCAN+rVV10": {"site_without_the_guest": {"neighbours": "12 Cu at a mean 2.51 Å", "Voronoi_volume_A3": 11.2}, "guest_to_neighbours_A": {"Cu": [2.59, 2.59, 2.59, 2.59, 2.59, 2.59, 2.61, 2.61, 2.61, 2.63, 2.63, 2.63]}, "guest_Voronoi_volume_A3": 12.5, "largest_move_of_the_host_A": 0.19, "guest_Bader_charge_e": 0.41, "guest_Hirshfeld_moment_muB": 0.0, "segregation_energy_eV": 0.15}}], "lowest_form": {"segregation_energy_eV": {"r²SCAN+rVV10": -1.11, "rev-vdW-DF2": -1.0, "RPBE+D4": -1.1}, "agreement": "The methods agree on the sign. In r²SCAN+rVV10, rev-vdW-DF2 and RPBE+D4 the interface binds the guest. They span 0.11 eV, or 10% of the largest."}, "cohesion": {"method": "The cell is parted between its two materials by 13 Å of vacuum, with a dipole correction, and relaxed. The change in the work of separation is the guest's energy on the faces less that in its lowest form at the interface (Rice and Wang's measure), so a positive one strengthens it and a negative one embrittles it. This is ideal brittle parting, with no plasticity, and it matters only as far as the guest gathers there. r²SCAN+rVV10 relaxed 4 of the potential's forms on the faces. The two materials stay joined at the cell's second interface.", "lab_check": "This sort missed its lab check, of the sign of a guest's effect on adhesion. With the guest in the lowest form that counted on either face, r²SCAN (in some cases r²SCAN+rVV10) had the right sign in 12 of 13 cases where it lowers a measured adhesion, and in 6 of 11 where it raises one (3 of 11 before we found values on oxides' faces unsound, and stopped counting them). With the guest kept on the wire's face those were 9 of 13 and 9 of 11. Most of the measurements are loose, and a bare face can be far more reactive than a real one.", "with_the_guest_on_the_face_of_the_wire": {"form": "in place of Cu, 0.7 Å beyond the outermost plane of the face of Cu", "r²SCAN+rVV10": {"site_without_the_guest": {"neighbours": "9 Cu at a mean 2.51 Å"}, "guest_off_that_site_A": 0.66, "guest_to_neighbours_A": {"Cu": [2.63, 2.63, 2.63, 2.63, 2.63, 2.63, 3.02, 3.02, 3.02]}, "largest_move_of_the_host_A": 0.07, "guest_Bader_charge_e": 0.24, "guest_Hirshfeld_moment_muB": 0.0, "change_in_work_function_eV": -0.12, "segregation_energy_eV": -1.53}, "rev-vdW-DF2": {"guest_Hirshfeld_moment_muB": 0.0}, "RPBE+D4": {"guest_Hirshfeld_moment_muB": 0.0}, "change_in_work_of_separation_eV_per_guest": {"r²SCAN+rVV10": -0.42, "rev-vdW-DF2": -0.33, "RPBE+D4": -0.44}, "at_this_coverage": {"r²SCAN+rVV10": {"J_m2": -0.1, "percent_of_the_clean_work": -19.3}}, "agreement": "The methods agree on the sign. In r²SCAN+rVV10, rev-vdW-DF2 and RPBE+D4 it lowers the work of separation of the interface. They span 0.11 eV, or 25% of the largest."}, "with_the_guest_on_the_face_of_the_other_material": {"form": "added, 2.8 Å beyond the outermost plane of the face of BN", "r²SCAN+rVV10": {"guest_to_neighbours_A": {"N": [2.63], "B": [3.09, 3.1, 3.1]}, "largest_move_of_the_host_A": 0.12, "guest_Bader_charge_e": 0.08, "guest_Hirshfeld_moment_muB": 1.62, "change_in_work_function_eV": 0.24, "segregation_energy_eV": 2.46}, "rev-vdW-DF2": {"guest_Hirshfeld_moment_muB": 1.59}, "RPBE+D4": {"guest_Hirshfeld_moment_muB": 1.6}, "change_in_work_of_separation_eV_per_guest": {"r²SCAN+rVV10": 3.57, "rev-vdW-DF2": 3.35, "RPBE+D4": 3.29}, "at_this_coverage": {"r²SCAN+rVV10": {"J_m2": 0.87, "percent_of_the_clean_work": 163.9}}, "agreement": "The methods agree on the sign. In r²SCAN+rVV10, rev-vdW-DF2 and RPBE+D4 it raises the work of this parting, which isn't the easiest. They span 0.28 eV, or 8% of the largest."}}, "structure": {"about": "The lowest form at the interface, relaxed in r²SCAN+rVV10, in Å, from the guest outwards. The interface is normal to z.", "cell": [[7.552, 4.36, 0.0], [-7.552, 4.36, 0.0], [-1.259, 0.727, 21.776]], "atoms": "Sn 0.00 0.00 0.00; Cu -2.58 0.00 -0.30; Cu -1.29 2.23 -0.30; Cu -1.29 -2.23 -0.30; Cu 1.29 2.23 -0.30; Cu 1.29 -2.23 -0.30; Cu 2.58 0.00 -0.30; Cu -1.26 0.73 -2.37; Cu 0.00 -1.46 -2.37; Cu 1.27 0.73 -2.37; N 0.01 0.00 3.01; B -1.26 0.73 2.97; B 0.01 -1.46 2.97; B 1.27 0.73 2.97; Cu -2.51 -1.45 -2.35; Cu 0.00 2.90 -2.35; Cu 2.52 -1.45 -2.35; N -2.51 0.00 2.94; N -1.25 2.18 2.94; N -1.25 -2.18 2.94; N 1.27 2.18 2.94; N 1.27 -2.18 2.94; N 2.53 0.00 2.94; B -2.51 -1.46 2.92; B 0.01 2.90 2.92; B 2.53 -1.46 2.92; Cu -3.77 -2.18 -0.31; Cu 3.77 -2.18 -0.31; Cu -3.78 0.73 -2.35; Cu 1.26 -3.64 -2.35; Cu 3.78 0.73 -2.34; Cu -1.25 -0.73 -4.41; Cu 0.01 1.45 -4.41; Cu 1.27 -0.73 -4.41; B -3.77 0.72 2.90; B -2.51 2.90 2.90; B -1.25 -3.64 2.90; B 3.78 0.72 2.90; Cu -5.03 0.00 -0.30; Cu 5.04 0.00 -0.30; N -3.77 2.18 2.90; N -3.77 -2.18 2.90; Cu -2.51 1.45 -4.40; Cu 0.01 -2.92 -4.40; Cu 2.53 1.45 -4.40; Cu -5.02 -1.46 -2.34; Cu 5.03 -1.46 -2.35; N -5.03 0.00 2.90; N 5.04 0.00 2.90; Cu -3.77 -0.73 -4.39; Cu -2.50 -2.91 -4.39; Cu 1.27 3.63 -4.39; Cu 2.52 -2.91 -4.39; Cu 3.78 -0.73 -4.39; B -5.03 -1.46 2.90; B 0.01 -0.01 6.10; N -1.25 0.72 6.09; N 0.01 -1.46 6.09; N 1.27 0.72 6.09; Cu 0.00 0.00 -6.46; B -2.51 -0.01 6.10; B -1.25 2.17 6.10; B -1.25 -2.19 6.10; B 1.27 2.17 6.10; B 1.27 -2.19 6.10; B 2.53 -0.01 6.10; N -2.51 -1.46 6.09; N 0.01 2.90 6.09; N 2.53 -1.46 6.09; Cu 6.30 0.72 -2.34; Cu -2.51 0.00 -6.45; Cu -1.26 2.18 -6.45; Cu -1.25 -2.19 -6.45; Cu 1.27 2.18 -6.45; Cu 1.26 -2.19 -6.45; Cu 2.52 0.00 -6.45; B -6.29 0.72 2.90; N -3.76 0.72 6.09; N -2.51 2.90 6.09; N -1.25 -3.64 6.09; N 3.79 0.72 6.09; B -3.76 2.17 6.10; B -3.76 -2.19 6.10; Cu 7.55 0.00 -0.31; Cu 6.30 -0.73 -4.39; Cu -3.77 -2.18 -6.44; Cu 3.78 -2.18 -6.44; B -5.02 -0.01 6.10; B 5.05 -0.01 6.10; N -5.02 -1.46 6.09; N -7.54 0.00 2.90; Cu -5.03 0.00 -6.44; Cu 5.04 0.00 -6.44; Cu -1.25 0.72 -8.50; Cu 0.01 -1.46 -8.50; Cu 1.27 0.72 -8.50; N -6.28 0.72 6.09; Cu -2.51 -1.46 -8.49; Cu 0.01 2.90 -8.49; Cu 2.52 -1.46 -8.49; Cu -3.77 0.72 -8.49; Cu 1.26 -3.64 -8.49; Cu 3.79 0.73 -8.49; Cu -1.25 0.72 9.22; Cu 0.01 -1.46 9.22; Cu 1.27 0.72 9.22; Cu -2.51 -1.46 9.22; Cu 0.01 2.90 9.22; Cu 2.53 -1.46 9.22; B -7.54 -0.01 6.10; Cu 7.56 -0.01 -6.44; Cu -5.03 -1.46 -8.49; Cu -3.76 0.72 9.22; Cu -2.51 2.90 9.22; Cu 5.04 -1.45 -8.49; Cu -1.25 -3.64 9.22; Cu 3.79 0.72 9.22; Cu -5.02 -1.46 9.22; Cu 6.30 0.72 -8.49; Cu -1.25 -0.73 -10.54; Cu 0.01 1.45 -10.54; Cu 1.27 -0.73 -10.54; Cu -2.51 1.45 -10.53; Cu 0.01 -2.91 -10.53; Cu 2.53 1.45 -10.53; Cu -6.28 0.72 9.22; Cu -3.76 -0.73 -10.54; Cu -2.50 -2.91 -10.54; Cu 2.53 -2.91 -10.54; Cu 3.79 -0.73 -10.54; Cu -6.28 -0.73 -10.54; Cu 6.30 -0.73 -10.54"}, "run_times": ["r²SCAN+rVV10 stresses of the perfect crystal, for its lattice, in the DFT code (1 atoms): 5 s on 16 vCPUs (AMD EPYC).", "relaxations with the learned potential PET-MAD, which propose the guest's sites, 3 runs (108 to 132 atoms): 135 to 233 s each on 16 vCPUs (AMD EPYC, Intel Xeon).", "r²SCAN+rVV10 relaxation, 15 runs (108 to 133 atoms): 99 to 784 s each on 8 vCPUs (AMD EPYC, Intel Xeon).", "r²SCAN+rVV10 single point, with a search for lower electronic states, in the DFT code, 6 runs (108 to 133 atoms): 580 to 1,030 s each on 16 vCPUs (AMD EPYC, Intel Xeon).", "rev-vdW-DF2 stresses of the perfect crystal, for its lattice, in the DFT code (1 atoms): 6 s on 16 vCPUs (AMD EPYC).", "rev-vdW-DF2 single point, with a search for lower electronic states, in the DFT code, 6 runs (108 to 133 atoms): 23 to 47 s each on one H100.", "rev-vdW-DF2 single point, with a search for lower electronic states, in the DFT code (108 atoms): 297 s on 16 vCPUs (AMD EPYC).", "RPBE+D4 stresses of the perfect crystal, for its lattice, in the DFT code (1 atoms): 6 s on 16 vCPUs (AMD EPYC).", "RPBE+D4 single point, with a search for lower electronic states, in the DFT code, 6 runs (108 to 133 atoms): 21 to 52 s each on one H100.", "RPBE+D4 single point, with a search for lower electronic states, in the DFT code (108 atoms): 388 s on 16 vCPUs (Intel Xeon).", "r²SCAN+rVV10 single point, with a search for lower electronic states, in the DFT code, 4 runs (132 to 133 atoms): 62 to 118 s each on one H100.", "r²SCAN+rVV10 relaxation (133 atoms): 24 s on one H100."]}